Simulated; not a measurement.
{"formula": "C2H4AgN3S2", "space_group": "P2_1/c", "property": "band gap", "method": {"name": "HSE06, without phonons or spin–orbit coupling, but for the values that name the coupling", "program": "dft", "known_error": "In our tests on 80 compounds of Cu or Ag, HSE06 missed the measured gap by 0.35 eV on average, and was usually too narrow."}, "values": {"band_gap_eV": 3.73, "gap_type": "direct", "valence_top_at": "Γ", "conduction_bottom_at": "Γ", "least_direct_gap_eV": 3.73, "band_gap_with_spin_orbit_eV": 3.71}, "structure": {"cell": {"a": 4.264, "b": 16.613, "c": 9.066, "beta": 110.54}, "sites": [["Ag", "4e", 0.2259, 0.0691, 0.0201], ["C", "4e", 0.1044, 0.6676, 0.2187], ["C", "4e", 0.4257, 0.605, 0.7961], ["N", "4e", 0.1253, 0.2237, 0.339], ["N", "4e", 0.1999, 0.6231, 0.1203], ["N", "4e", 0.3962, 0.161, 0.6716], ["H", "4e", 0.079, 0.6288, 0.0026], ["H", "4e", 0.2041, 0.2411, 0.7669], ["H", "4e", 0.2457, 0.2282, 0.4571], ["H", "4e", 0.3664, 0.5779, 0.1615], ["S", "4e", 0.177, 0.526, 0.7575], ["S", "4e", 0.2705, 0.6543, 0.421]], "relaxed_in": "r²SCAN+rVV10", "starting_structure": "a measured one from the Crystallography Open Database"}, "ground_state": {"method": "r²SCAN+rVV10", "program": "dft", "energy_above_hull_meV_per_atom": 89, "band_gap_eV": 2.89, "magnetic_order": "none"}, "notes_on_the_results": {"notes": ["The gap with spin–orbit coupling is HSE06's, less the 0.02 eV that the coupling takes from the gap in r²SCAN on this structure."]}, "run_times": {"this_property": ["HSE06 single point with band energies (48 atoms, 20 k-points, bands at 4 k-points): 39 s on 32 vCPUs (AMD EPYC).", "r²SCAN single point (48 atoms, 16 k-points): 13 s on 4 vCPUs (AMD EPYC 9R45).", "r²SCAN single point (48 atoms, 72 k-points): 5 s on one H100 GPU.", "r²SCAN single point with band energies, 2 runs (48 atoms, 16 k-points): 6 s (bands at 5 k-points) and 16 s (bands at 54 k-points) on 16 vCPUs (AMD EPYC).", "r²SCAN+SOC single point with band energies (48 atoms, 16 k-points, with a search for the band edges over many further k-points): 25 s on 16 vCPUs (AMD EPYC).", "Together these used 34 vCPU-minutes and 5 s of an H100.", "Of these, the runs added for a study of the band edges with spin–orbit coupling (methods run: r²SCAN, r²SCAN+SOC) used 13 vCPU-minutes and 5 s of an H100.", "A calculation may also rest on runs that weren't added for it."]}}